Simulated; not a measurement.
{"formula": "NiP", "space_group": "Pbca", "property": "phonon spectrum", "method": {"name": "harmonic phonons by finite displacements in r²SCAN", "program": "The DFT code for the forces and phonopy 4.13 for the interpolation, with our own scripts for the force constants and sums", "known_error": "In our tests on crystals that r²SCAN makes metals without moments, the entropy at 298 K was typically 2% from the measured one and at worst 13% too low (13 crystals), the highest optical frequency at Γ, without any longitudinal shift, typically 4% and at worst 14% (14), and the zone's boundary wasn't tested."}, "notes": ["The force constants are from frozen waves at 12 distinct wavevectors, on a superlattice that is at least 11 Å across.", "The electrons are smeared by 0.15 eV, which weakens any anomaly that comes from the Fermi surface.", "The sums over the modes are given whether or not the crystal survives to each temperature, and leave out anharmonicity, thermal expansion and the electrons' part.", "The k-points can move a metal's low modes far: in our tests a denser mesh raised one by half in one metal, and made a large imaginary one real in another.", "An instability that the Fermi surface causes between the calculated wavevectors could be missed, as could a weak one to a uniform strain.", "The Debye temperature is that of a Debye spectrum with the same mean frequency, and can lie far from the usual one, which rests on the sound waves.", "The dispersion's lines are in the reciprocal axes of the conventional cell, and run from Γ up to the wave that doubles the primitive cell. A point with * is interpolated, which is least sure for the lowest branches, and can make a real mode imaginary.", "Wavevectors q are in the reciprocal axes of the conventional cell."], "values": {"has_imaginary_modes": false, "highest_frequency_cm-1": 394, "optical_frequencies_at_gamma_cm-1": [103, 111, 132, 142, 154, 158, 163, 165, 169, 176, 183, 196, 196, 207, 208, 208, 216, 226, 239, 251, 261, 261, 262, 270, 275, 300, 315, 316, 334, 334, 336, 340, 349, 350, 351, 363, 364, 364, 365, 374, 376, 378, 380, 384, 387], "frequencies_at_zone_boundary_cm-1": {"q = (0, 1/2, 0)": [74, 74, 79, 79, 120, 120, 136, 136, 149, 149, 159, 159, 185, 185, 190, 190, 210, 210, 213, 213, 233, 233, 257, 257, 263, 263, 267, 267, 309, 309, 330, 330, 338, 338, 342, 342, 347, 347, 364, 364, 369, 369, 371, 371, 378, 378, 384, 384], "q = (0, 0, 1/2)": [80, 80, 112, 112, 130, 130, 131, 131, 150, 150, 152, 152, 173, 173, 194, 194, 199, 199, 211, 211, 249, 249, 256, 256, 264, 264, 269, 269, 303, 303, 318, 318, 336, 336, 339, 339, 350, 350, 364, 364, 369, 369, 376, 376, 381, 381, 394, 394], "q = (1/2, 0, 0)": [101, 101, 118, 118, 141, 141, 153, 153, 162, 162, 172, 172, 180, 180, 181, 181, 211, 211, 225, 225, 226, 226, 232, 232, 251, 251, 265, 265, 314, 314, 318, 318, 328, 328, 335, 335, 355, 355, 356, 356, 362, 362, 373, 373, 374, 374, 388, 388], "q = (0, 1/2, 1/2)": [110, 110, 110, 110, 122, 122, 122, 122, 154, 154, 154, 154, 182, 182, 182, 182, 205, 205, 205, 205, 250, 250, 250, 250, 268, 268, 268, 268, 315, 315, 315, 315, 338, 338, 338, 338, 356, 356, 356, 356, 374, 374, 374, 374, 383, 383, 383, 383], "q = (1/2, 0, 1/2)": [115, 115, 115, 115, 132, 132, 132, 132, 163, 163, 163, 163, 180, 180, 180, 180, 211, 211, 211, 211, 231, 231, 231, 231, 259, 259, 259, 259, 316, 316, 316, 316, 336, 336, 336, 336, 353, 353, 353, 353, 366, 366, 366, 366, 388, 388, 388, 388], "q = (1/2, 1/2, 0)": [121, 121, 121, 121, 145, 145, 145, 145, 164, 164, 164, 164, 183, 183, 183, 183, 215, 215, 215, 215, 228, 228, 228, 228, 257, 257, 257, 257, 315, 315, 315, 315, 333, 333, 333, 333, 353, 353, 353, 353, 368, 368, 368, 368, 377, 377, 377, 377], "q = (1/2, 1/2, 1/2)": [127, 127, 127, 127, 131, 131, 131, 131, 153, 153, 153, 153, 171, 171, 171, 171, 217, 217, 217, 217, 232, 232, 232, 232, 262, 262, 262, 262, 312, 312, 312, 312, 345, 345, 345, 345, 352, 352, 352, 352, 374, 374, 374, 374, 375, 375, 375, 375]}, "dispersion_cm-1": {"(ζ, 0, 0)": {"ζ = 0": [0, 0, 0, 103, 111, 132, 142, 154, 158, 163, 165, 169, 176, 183, 196, 196, 207, 208, 208, 216, 226, 239, 251, 261, 261, 262, 270, 275, 300, 315, 316, 334, 334, 336, 340, 349, 350, 351, 363, 364, 365, 365, 374, 376, 378, 380, 384, 387], "ζ = 1/4": [54, 72, 112, 113, 134, 134, 135, 145, 163, 166, 169, 169, 173, 183, 185, 191, 193, 204, 207, 214, 235, 242, 250, 254, 257, 264, 265, 272, 301, 315, 319, 325, 331, 331, 331, 346, 354, 355, 356, 361, 364, 368, 373, 373, 378, 382, 383, 386], "ζ = 1/2": [101, 101, 118, 118, 141, 141, 153, 153, 162, 162, 172, 172, 180, 180, 181, 181, 211, 211, 225, 225, 226, 226, 232, 232, 251, 251, 265, 265, 314, 314, 318, 318, 328, 328, 335, 335, 355, 355, 356, 356, 362, 362, 373, 373, 374, 374, 388, 388]}, "(0, ζ, 0)": {"ζ = 0": [0, 0, 0, 103, 111, 132, 142, 154, 158, 163, 165, 169, 176, 183, 196, 196, 207, 208, 208, 216, 226, 239, 251, 261, 261, 262, 270, 275, 300, 315, 316, 334, 334, 336, 340, 349, 350, 351, 363, 364, 365, 365, 374, 376, 378, 380, 384, 387], "ζ = 1/4*": [39, 41, 78, 98, 101, 130, 136, 139, 155, 156, 166, 172, 174, 184, 193, 200, 202, 209, 210, 220, 228, 234, 253, 261, 261, 263, 268, 272, 303, 314, 323, 332, 332, 336, 343, 347, 349, 356, 359, 365, 365, 366, 374, 375, 377, 381, 382, 387], "ζ = 1/2": [74, 74, 79, 79, 120, 120, 136, 136, 149, 149, 159, 159, 185, 185, 190, 190, 210, 210, 213, 213, 233, 233, 257, 257, 263, 263, 267, 267, 309, 309, 330, 330, 338, 338, 342, 342, 347, 347, 364, 364, 369, 369, 371, 371, 378, 378, 384, 384]}, "(0, 0, ζ)": {"ζ = 0": [0, 0, 0, 103, 111, 132, 142, 154, 158, 163, 165, 169, 176, 183, 196, 196, 207, 208, 208, 216, 226, 239, 251, 261, 261, 262, 270, 275, 300, 315, 316, 334, 334, 336, 340, 349, 350, 351, 363, 364, 365, 365, 374, 376, 378, 380, 384, 387], "ζ = 1/4*": [43, 59, 86, 111, 113, 117, 148, 149, 155, 157, 159, 163, 172, 180, 183, 188, 196, 206, 217, 222, 240, 244, 248, 261, 264, 266, 267, 271, 301, 310, 313, 333, 335, 336, 340, 344, 351, 351, 355, 365, 368, 370, 373, 377, 379, 381, 390, 390], "ζ = 1/2": [80, 80, 112, 112, 130, 130, 131, 131, 150, 150, 152, 152, 173, 173, 194, 194, 199, 199, 211, 211, 249, 249, 256, 256, 264, 264, 269, 269, 303, 303, 318, 318, 336, 336, 339, 339, 350, 350, 364, 364, 369, 369, 376, 376, 381, 381, 394, 394]}}, "density_of_states": {"bin_width_cm-1": 20, "percent_of_modes": [0, 0, 0, 1, 2, 5, 6, 7, 7, 6, 7, 3, 7, 6, 0, 6, 8, 9, 12, 6]}, "mean_frequency_cm-1": 254, "mean_frequency_by_element_cm-1": {"Ni": 206, "P": 302}, "debye_temperature_of_the_mean_frequency_K": 487, "widest_gap_cm-1": 25, "branch_groups": [{"branches": 28, "range_cm-1": [0, 275], "kinetic_energy_percent": {"Ni": 72, "P": 28}}, {"branches": 20, "range_cm-1": [300, 394], "kinetic_energy_percent": {"P": 81, "Ni": 19}}], "zero_point_energy_meV_per_atom": 47.2, "vibrational_free_energy_meV_per_atom": {"50 K": 47, "100 K": 46, "200 K": 35, "298 K": 15, "600 K": -87, "1000 K": -280}, "vibrational_entropy_J_per_K_mol_atoms": {"50 K": 1.0, "100 K": 5.3, "200 K": 15.5, "298 K": 23.6, "600 K": 39.8, "1000 K": 52.3}, "isochoric_heat_capacity_J_per_K_mol_atoms": {"50 K": 2.9, "100 K": 10.2, "200 K": 18.7, "298 K": 21.8, "600 K": 24.1, "1000 K": 24.6}, "isochoric_specific_heat_at_298_K_J_per_g_K": 0.486, "mean_on_site_force_constant_N_per_m": {"Ni": 168, "P": 179}, "rms_displacement_along_one_axis_at_298_K_Å": {"Ni": 0.071, "P": 0.07}, "rms_displacement_along_one_axis_at_0_K_Å": {"Ni": 0.04, "P": 0.046}, "rms_displacement_by_axis_at_298_K_Å": {"Ni": {"a": 0.063, "b": 0.079, "c": 0.069}, "P": {"a": 0.071, "b": 0.07, "c": 0.069}}}, "structure": {"cell": {"a": 4.851, "b": 6.873, "c": 5.997}, "sites": [["Ni", "8c", 0.0151, 0.1021, 0.1935], ["P", "8c", 0.1743, 0.1124, 0.5567]], "relaxed_in": "r²SCAN", "starting_structure": "a measured one from the Crystallography Open Database"}, "ground_state": {"method": "r²SCAN", "program": "dft", "energy_above_hull_meV_per_atom": 17, "magnetic_order": "none"}, "notes_on_the_results": {"notes": ["The zone's boundary is listed only where a wave doubles the cell. The softest mode there has 67% of its kinetic energy on Ni and 33% on P, and moves the atoms mostly along a."]}, "run_times": {"this_property": ["r²SCAN single point, 81 runs: from 32 s (16 atoms, 576 k-points) to 13 min (64 atoms, 144 k-points) on 16 vCPUs, summing to 5.3 h.", "phonopy, phonon spectrum and thermal properties from given force constants (16 atoms): 2 s on 4 vCPUs (AMD EPYC).", "phonopy, phonon density of states from given force constants (16 atoms): 2 s on 4 vCPUs (AMD EPYC).", "phonopy, phonon dispersion from given force constants (16 atoms): 2 s on 4 vCPUs (AMD EPYC).", "Together these used 84 vCPU-hours."]}}